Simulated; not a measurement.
{"material": "amorphous As₄₃Te₅₇", "family": "selector and phase-change alloys", "design": {"base": "Te", "second": "As", "second_percent": 43, "third": null, "third_percent": 0, "fourth": null, "fourth_percent": 0}, "nominal_atomic_percent": {"As": 43.0, "Te": 57.0}, "method": "One cell of this glass, which learned potentials quenched from the melt and DFT then relaxed. One cell's values scatter about the glass's. The melts were cooled under a load, which was chosen to bring six trial glasses near their measured densities. So fast a quench leaves more disorder than a real glass has, and the composition may really crystallise or unmix. VASP then calculated the cells in r²SCAN+rVV10 at one k-point, without spin. A cell counts as relaxed if no force is over 0.15 eV/Å. A learned potential proposes how the ions follow a strain or a field, and directions in which it slides are pinned. That can leave one cell's modulus a fifth too high. The moduli are Voigt's averages, an upper bound. Neighbours are counted within 0.4 Å of the sum of their covalent radii but not across four-membered rings, and their means are over the atoms. The mean bond length averages each kind of bond's median. The formation energy is from the elements' crystals and molecules, whose runs had their own cutoff and k-meshes, with no correction. The electrons' responses are plain r²SCAN's. The spectrum is of independent electrons on a finer mesh, with the empty bands raised by HSE06's shift. Tauc's line is fitted where α is 100,000 to 400,000 per cm. The index is at 1550 nm, from that spectrum alone. The index leaves out the defects' absorption, below the Tauc gap or under 0.25 eV in r²SCAN. A nearly gapless cell's index can be a fifth from the others'.", "check_against_measurements": {"summary": "Against measurements on chalcogenide films and glasses, this method's mean error, and its root-mean-square error in a change, were: density 3% low and 4% (32 cases, and 1 with no value); Young's modulus 14% low and 20% (32 cases); index 7% high and 11% (18 cases); dielectric constant κ 4% high and 24% (8 cases, and 2 with no value); Tauc gap 22% low and 29% (27 cases). Over amorphous materials of all sorts, they were 1% high and 2% for 50 bond lengths, and 1% high and 13% for 53 coordination numbers. Between like materials the Tauc gap did no better than predicting no change. There were too few cases to judge dielectric constant κ. No formation energy or thermal conductivity was compared.", "properties": {"density": {"bar": "met", "least_change_taken_as_resolved": "10%"}, "Young's modulus": {"bar": "missed, with an error in a change of 20%, against a bar of 13% and 44% for predicting no change", "least_change_taken_as_resolved": "22%"}, "refractive index": {"bar": "missed, with an error in a change of 11%, against a bar of 3.5% and 22% for predicting no change", "least_change_taken_as_resolved": "13%"}, "mean bond length": {"bar": "missed, with an error in a change of 2.7% among films, against a bar of 2% and 22% for predicting no change", "least_change_taken_as_resolved": "4%"}, "mean coordination number": {"bar": "missed, with an error in a change of 13% (15% among films), against a bar of 10% and 69% for predicting no change", "least_change_taken_as_resolved": "17%"}}, "failed": {"Tauc gap, between like materials": "an error in a change of 29%, against a bar of 9% and 24% for predicting no change"}}, "atoms_in_the_cell": {"As": 42, "Te": 56}, "density_g_per_cm3": 5.381, "youngs_modulus_gpa": 18.764, "mean_coordination": 2.51, "mean_bond_length_angstrom": 2.656, "formation_energy_ev_per_atom": 0.129, "refractive_index": 4.548, "tauc_gap_ev": 0.754, "bulk_modulus_gpa": 15.382, "shear_modulus_gpa": 7.235, "hse06_gap_between_levels_at_gamma_ev": 0.674, "failures": ["It gave no response to a field. The electrons didn't reach self-consistency."], "structure_from_the_learned_potential": {"cubic_cell_side_angstrom": 14.52, "positions_angstrom": {"As": [[6.616, 4.063, 5.705], [5.215, 13.364, 8.079], [13.061, 3.578, 11.513], [5.141, 1.315, 7.695], [7.569, 12.769, 7.541], [8.146, 12.359, 1.67], [5.449, 2.509, 13.176], [13.799, 10.029, 4.601], [14.402, 6.111, 10.069], [12.416, 7.346, 12.268], [3.461, 12.595, 4.767], [1.866, 9.518, 11.539], [0.463, 11.099, 6.526], [6.582, 6.211, 12.11], [8.165, 11.588, 9.606], [7.687, 3.493, 13.828], [4.046, 11.968, 1.257], [2.116, 12.608, 2.683], [10.581, 8.367, 13.667], [11.246, 3.567, 2.172], [13.518, 2.983, 0.47], [10.491, 9.67, 7.397], [9.806, 4.846, 11.262], [11.578, 7.134, 2.348], [4.916, 4.526, 7.415], [13.657, 13.83, 11.024], [11.646, 5.078, 12.93], [9.124, 2.584, 12.026], [4.816, 3.418, 0.886], [4.576, 8.984, 13.113], [8.218, 8.64, 7.31], [10.624, 11.409, 9.237], [7.263, 1.791, 6.499], [6.976, 2.165, 2.87], [13.809, 8.126, 8.73], [2.689, 10.4, 5.634], [1.542, 9.825, 3.54], [14.031, 11.811, 13.248], [13.989, 10.222, 11.312], [14.022, 11.924, 9.526], [7.187, 0.325, 4.5], [9.968, 5.513, 1.254]], "Te": [[5.735, 7.058, 14.465], [3.896, 3.783, 4.755], [13.184, 12.507, 3.722], [5.721, 7.939, 10.332], [11.268, 0.854, 8.086], [10.094, 3.427, 4.568], [8.916, 5.037, 7.235], [1.911, 0.802, 13.122], [2.368, 4.183, 1.311], [2.084, 12.497, 13.247], [12.158, 1.689, 13.172], [14.008, 4.903, 6.125], [11.207, 12.721, 7.046], [9.025, 8.208, 11.6], [7.816, 13.626, 11.239], [10.956, 7.19, 4.867], [1.03, 4.402, 8.412], [1.981, 0.732, 2.301], [4.593, 4.432, 11.629], [6.408, 10.503, 6.817], [14.304, 1.262, 9.333], [11.07, 14.12, 10.835], [8.798, 1.684, 0.994], [13.737, 0.573, 1.634], [10.606, 12.804, 0.389], [10.28, 10.75, 12.641], [7.536, 2.031, 9.994], [1.012, 4.045, 13.376], [0.319, 13.611, 5.738], [11.438, 3.908, 9.404], [9.229, 11.747, 3.977], [14.44, 7.213, 13.984], [14.037, 9.882, 0.619], [5.046, 0.865, 1.607], [2.3, 7.011, 10.665], [1.891, 7.168, 3.535], [5.072, 13.205, 10.73], [7.643, 9.878, 0.987], [0.46, 7.619, 6.429], [9.773, 0.017, 4.144], [3.297, 1.286, 5.787], [4.763, 7.149, 6.959], [6.404, 10.85, 13.224], [7.04, 4.775, 9.279], [8.35, 8.16, 4.674], [11.515, 10.588, 1.887], [7.945, 5.421, 2.798], [13.311, 5.247, 2.954], [2.07, 12.573, 9.106], [3.133, 9.551, 0.771], [2.7, 9.861, 9.115], [4.608, 7.163, 4.16], [5.448, 11.379, 3.432], [2.36, 1.5, 10.51], [12.427, 2.121, 5.606], [11.3, 7.465, 8.578]]}}, "structure_relaxed_by_dft": {"cubic_cell_side_angstrom": 14.699, "positions_angstrom": {"As": [[6.878, 4.053, 5.936], [5.395, 13.447, 8.193], [13.223, 3.654, 11.718], [5.469, 1.249, 7.999], [7.697, 12.739, 7.547], [8.195, 12.534, 1.665], [5.505, 2.619, 13.465], [13.916, 10.346, 4.798], [14.422, 6.245, 10.159], [12.421, 7.53, 12.482], [3.63, 12.859, 4.703], [1.897, 9.575, 11.609], [0.546, 11.539, 6.627], [6.668, 6.406, 12.436], [8.248, 11.466, 9.586], [7.722, 3.619, 14.182], [4.108, 12.347, 1.159], [2.199, 12.976, 2.669], [10.525, 8.407, 13.85], [11.295, 3.501, 2.297], [13.902, 2.939, 0.448], [10.443, 9.486, 7.194], [9.951, 4.919, 11.545], [11.71, 7.098, 1.927], [4.817, 4.506, 7.271], [13.976, 14.058, 11.257], [11.825, 5.202, 13.188], [9.204, 2.701, 12.383], [4.885, 3.582, 0.988], [4.518, 9.23, 13.415], [8.155, 8.438, 7.143], [10.671, 11.082, 9.145], [7.469, 1.724, 6.644], [7.066, 2.312, 3.022], [13.794, 8.211, 8.775], [2.713, 10.74, 5.657], [1.429, 10.096, 3.644], [14.364, 11.95, 13.375], [14.22, 10.331, 11.488], [14.292, 12.115, 9.745], [7.273, 0.383, 4.561], [9.982, 5.384, 1.27]], "Te": [[5.766, 7.386, 0.05], [3.782, 3.579, 4.974], [13.39, 12.721, 3.657], [5.622, 7.992, 10.64], [11.44, 0.396, 8.255], [10.375, 3.372, 4.768], [8.78, 5.03, 7.551], [2.068, 0.734, 13.173], [2.479, 4.56, 1.166], [2.247, 12.588, 13.27], [12.283, 1.822, 13.395], [14.194, 5.107, 6.236], [11.476, 12.526, 7.074], [9.148, 8.323, 11.626], [8.143, 13.555, 11.244], [11.51, 7.104, 4.512], [0.899, 4.466, 8.515], [2.017, 0.907, 2.45], [4.658, 4.643, 11.998], [6.543, 10.507, 6.707], [14.461, 1.297, 9.486], [11.368, 14.145, 10.935], [8.785, 1.738, 1.089], [14.129, 0.475, 1.326], [10.742, 12.873, 0.403], [10.25, 10.789, 12.801], [7.53, 2.185, 10.407], [1.216, 3.847, 13.523], [0.383, 13.957, 5.61], [11.479, 3.698, 9.758], [9.3, 11.966, 3.978], [14.56, 7.578, 14.125], [14.325, 10.096, 0.65], [5.033, 1.093, 1.883], [2.212, 7.093, 10.583], [1.823, 7.452, 3.56], [5.403, 13.303, 10.831], [7.72, 10.037, 0.978], [0.482, 7.785, 6.595], [9.871, 0.031, 4.283], [3.212, 1.392, 6.564], [4.74, 7.129, 6.86], [6.464, 11.023, 13.392], [6.878, 4.825, 9.668], [8.635, 8.195, 4.401], [11.619, 10.805, 1.992], [7.968, 5.901, 2.856], [13.372, 5.295, 2.905], [2.116, 12.697, 9.223], [3.173, 9.907, 0.942], [2.642, 9.956, 9.139], [4.534, 7.348, 4.105], [5.527, 11.571, 3.295], [2.416, 1.503, 10.539], [12.662, 2.134, 5.721], [11.424, 7.249, 8.175]]}}, "run_times": ["melt and quench on a learned NEP in LAMMPS, and an anneal on PET-MAD-S 1.6, 6 runs (98 to 102 atoms): 729 to 1,233 s each on 4 vCPUs (AMD EPYC, Intel Xeon).", "r²SCAN+rVV10 relaxation in VASP, 6 runs (98 to 102 atoms): 790 to 4,372 s each on 16 vCPUs (AMD EPYC, Intel Xeon).", "r²SCAN response to a field in VASP, with no result, 2 runs: 109 to 7,021 s each on 16 vCPUs (AMD EPYC).", "r²SCAN+rVV10 elastic constants in VASP, 6 runs (98 to 102 atoms): 872 to 1,574 s each on 16 vCPUs (AMD EPYC).", "HSE06 levels in VASP, 4 runs (98 to 102 atoms): 179 to 279 s each on 16 vCPUs (AMD EPYC, Intel Xeon).", "r²SCAN optical spectrum in VASP, 4 runs (98 to 102 atoms): 522 to 1,935 s each on 16 vCPUs (AMD EPYC, Intel Xeon).", "r²SCAN response to a field in VASP, 2 runs (98 to 102 atoms): 3,325 to 4,413 s each on 16 vCPUs (AMD EPYC).", "r²SCAN+rVV10 force constants in VASP, 2 runs (98 to 102 atoms): 863 to 988 s each on 16 vCPUs (AMD EPYC, Intel Xeon)."]}